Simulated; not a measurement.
{"formula": "La2IrIn", "space_group": "Cmcm", "property": "optical response and colour of a metal", "method": {"name": "r²SCAN", "program": "dft", "known_error": "In our tests on 21 metals, its reflectance near 633 nm missed the measured one by 4 percentage points in the median, but by 19 to 28 in copper, TiN and AuAl₂, and in an earlier test by 38 in VN."}, "notes": ["The spectrum is that of independent particles, without local fields or spin–orbit coupling. The free electrons' damping isn't calculated, but taken as 0.1 eV. The transitions between bands are smeared by 0.1 eV, and their lifetimes, which would smooth peaks and dips, are left out.", "A reflectance is a flat surface's at normal incidence, and the colour is that of its mirror reflection in daylight. They and ε are means over polarisations. The film is free-standing and has that mean ε, and the sunlight is AM1.5G. The sphere is far smaller than the wavelength, and a value for a range is a mean over photon energy. The dip is the lowest clear local minimum from 390 to 750 nm, and its place is only rough.", "r²SCAN misplaces the f levels of La, so the transitions from or to them are unreliable.", "The lowest plasmon is taken as the first energy at which ε₁ rises through zero with an ε₂ under 2, or under 5 if that zero is sharp. The strongest peak of energy loss can lie far higher. Over 8 eV ε₁ often grazes zero, so the plasmon can be many eV wide, and another zero could have counted. Its energy hasn't been tested against measurement."], "structure": {"cell": {"a": 4.112, "b": 15.382, "c": 7.357}, "sites": [["La", "8f", 0, 0.1443, -0.0015], ["Ir", "4c", 0, 0.6867, 0.25], ["In", "4c", 0, 0.5021, 0.25]], "relaxed_in": "r²SCAN", "starting_structure": "a calculated one from the Alexandria database"}, "values": {"unscreened_plasma_energy_of_free_electrons_eV": 3.3, "least_unscreened_plasma_energy_over_polarisations_eV": 2.08, "polarisation_of_plasmon_and_onset": "along c", "lowest_plasmon_eV": 12.0, "interband_onset_eV": null, "reflectance_percent": {"450 nm": 40, "550 nm": 42, "633 nm": 47, "650 nm": 48}, "permittivity_at_633_nm": {"ε1": -0.78, "ε2": 13}, "dip_in_reflectance": {"wavelength_nm": 520, "reflectance_percent": 39}, "interband_ε2": {"0.5 eV": 63, "0.75 eV": 42, "1 eV": 31, "1.25 eV": 25, "1.5 eV": 18, "2 eV": 12, "3 eV": 12, "5 eV": 8.8}, "plasmonic_quality_−ε1/ε2_at_633_nm": 0.06, "colour_CIELAB": {"L*": 71, "a*": 5, "b*": 3, "C*": 5}, "sunlight_absorbed_by_an_opaque_piece_percent": 46, "daylight_through_a_10_nm_film_percent": 38, "width_of_hyperbolic_range_eV": 0.0, "absorption_of_a_small_sphere_in_water_um2_per_um3": {"400 to 700 nm": 18, "700 to 1350 nm": 6.9}, "mean_interband_ε2_from_800_to_2500_nm": 34}, "ground_state": {"method": "r²SCAN", "program": "dft", "energy_above_hull_meV_per_atom": 3, "magnetic_order": "none"}, "notes_on_the_results": {"notes": ["The free electrons' plasma energy is 3.30 eV (3.6 along a, 2.1 along b and 3.9 along c). The plasmon is given for light polarised along c, where the crystal conducts best. That polarisation's ε₁ first rises through zero at 2.21 eV, but with an ε₂ of 9.0 that is too damped to count as a plasmon. The lowest zero that is sharp, or has little loss, is the plasmon at 12.00 eV.", "Up to 8 eV, the mean ε₂ of the transitions between bands has a local peak of 13 at 3.7 eV. For light polarised along c, the ε₂ of the transitions between bands is already over 1 at 0.3 eV, the lowest energy that is looked at, so no onset is given. A clear window, in which it stays under 1 just above the plasmon, is looked for only where the plasmon lies under 5 eV.", "At 633 nm, by axis, ε is −1.1 + 16i along a, 0.91 + 11i along b and −2.2 + 11i along c. Depending on the polarisation, it reflects 51% along a, 42% along b and 48% along c, a contrast of 9 points.", "The absorption of a small sphere of it in water has no strong, clear peak between 0.5 and 5 eV, but rises to 61 μm² per μm³ by 5 eV. The sphere's plasmon needs ε₁ near −3.5 and a small ε₂.", "From 3.26 eV to 3.95 eV, ε₁ is negative for one polarisation and positive for another, and that is the widest of several such stretches. But to count as hyperbolic it has to be larger in size than ε₂ in both, and no such range is 0.05 eV wide. Within that stretch it comes nearest at 3.56 eV, where ε is −1.5 + 11i along a, 0.64 + 12i along b and 6.2 + 15i along c."]}, "run_times": {"this_property": ["r²SCAN single point with independent-particle optics (8 atoms, 270 k-points, 176 bands, k·p interpolation between the k-points): 3.3 min on 4 vCPUs (AMD EPYC)."]}}